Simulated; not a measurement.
{"formula": "Sr2BiScO6", "space_group": "R-3", "property": "refractive index and optical absorption", "method": {"name": "r²SCAN by independent particles, moved to HSE06's gap, without excitons, local fields, phonons or spin–orbit coupling", "program": "dft", "known_error": "In our tests on 54 crystals with direct gaps over 1.2 eV, it missed the refractive index measured below the gap by 3% on average, while Abbe numbers were about a quarter too high, and absorption near the edge was often only half the measured."}, "notes": ["If p, d or f levels of Bi form a band edge, spin–orbit coupling mixes them, which can brighten a weak or forbidden transition, though not one that parity forbids.", "The onsets share the error of HSE06's gap. In our tests on 150 semiconductors to which it gave 1 to 4 eV, HSE06 missed the measured gap by 0.3 eV on average, and was up to about 1 eV too narrow in ionic ones.", "Coordinates of k are in the reciprocal axes of the conventional cell.", "The remaining notes are on the crystal's structure and ground state.", "The gap in r²SCAN is typically 20 to 30% too narrow, by our tests."], "values": {"refractive_index_at_long_wavelengths": 2.01, "electronic_permittivity": 4.05, "refractive_index_at_589_nm": 2.07, "refractive_index_at_589_nm_by_polarisation": {"across c": 2.08, "along c": 2.05}, "birefringence_at_long_wavelengths": 0.027, "birefringence_at_589_nm": 0.026, "abbe_number": 25, "onset_of_direct_absorption_at_1_per_μm_eV": 4.1, "onset_above_band_gap_eV": 0.32, "onset_of_direct_absorption_at_10_per_μm_eV": 4.44, "direct_absorption_at_589_nm_per_μm": 0, "efficiency_of_an_ideal_solar_cell_0.5_μm_thick_by_direct_absorption_percent": 0.0}, "structure": {"cell": {"a": 5.833, "c": 14.091}, "sites": [["Sr", "6c", 0, 0, 0.2496], ["Bi", "3a", 0, 0, 0], ["Sc", "3b", 0, 0, 0.5], ["O", "18f", -0.0012, 0.4322, 0.2496]], "relaxed_in": "r²SCAN", "starting_structure": "a calculated one from the Alexandria database"}, "ground_state": {"method": "r²SCAN", "program": "dft", "energy_above_hull_meV_per_atom": 8, "magnetic_order": "none"}, "notes_on_the_results": {"notes": ["Every transition is moved up by 1.08 eV, which makes the least direct gap 3.79 eV, as in HSE06. That is also its band gap, to within 0.02 eV.", "The transition across r²SCAN's least direct gap, at the zone-boundary point k = (0, 0.5, 1), is forbidden or nearly so: its Kane energy 2|p|²/m is under 0.01 eV. No transition at that point up to 3.0 eV higher has a mean Kane energy of 1 eV.", "Direct absorption that is under 1 per μm, but can still matter in a thick piece, begins at the least direct gap of 3.79 eV.", "The polarisations' onsets lie close together: their spread, from where one reaches 1 per μm to where all do, is 0.06 eV.", "Up to 11 eV, the mean ε₂, smoothed by 0.1 eV, has peaks of 4.7 at 4.9 eV, 5.8 at 8.0 eV and 4.9 at 9.5 eV.", "The remaining notes are on the crystal's structure and ground state.", "The crystal lies 8 meV per atom above another structure of this formula, one from Alexandria in space group P2_1/c."]}, "run_times": {"this_property": ["HSE06 single point (10 atoms, 4×4×4 k-mesh): 11 s on 16 vCPUs (AMD EPYC).", "r²SCAN single point with independent-particle optics, 2 runs (10 atoms, 5×5×5 k-mesh): 9 s (1 k-point for the optics, 32 empty bands) and 3.0 min (46 empty bands, k·p interpolation between the k-points) on 4 vCPUs (AMD EPYC).", "Together these used 16 vCPU-minutes."]}}